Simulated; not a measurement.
{"formula": "ZnAl2S4", "space_group": "Fd-3m", "property": "point defect", "of": {"defect": "Li on Zn's site"}, "method": {"name": "r²SCAN supercell at one k-point, searched from several starting structures in PBEsol, corrected for its size, and set against HSE06's band edges", "program": "VASP 6.6.1, with our DFT code for the band edges and the permittivity, and pydefect 0.10.1 for the correction", "known_error": "Twenty-four acceptors' levels were 0.26 eV from measured ones on average, and mostly too deep; formation energies were 0.5 eV off for Schottky and Frenkel pairs, nearly all in halides, and a like calculation of neutral oxygen vacancies was 0.8 eV off."}, "notes": ["Charges from +1 to −1 were calculated, in a supercell of 56 atoms whose images lie 10.0 Å apart. There, at one mean-value k-point, away from Γ, VASP relaxed seven defect structures with PBEsol, and then, with r²SCAN, the best at each charge that the defect held. A relaxation stops, often at its first step in the second functional, once it is predicted to gain under 4 meV more in the first or 8 meV in the second, and that gain is counted. One that runs out of steps may have up to 50 meV left. The size correction (after Kumagai and Oba) uses a static permittivity of 10.6.", "This Li has no valence electron left to give once the defect's charge is −1, so at +1 the further holes are on the host's atoms, some of which may have formed a new bond. Only the nearest neighbours are listed, so longer bonds may be left out. HSE06 often makes so wide a gap too narrow, by a few tenths of an eV or, in the widest, by over 2 eV, so levels may lie further from one edge or both than is given, and one just inside the true gap may be missed. The edges' error also passes into the formation energies of charged states, and of those with a shallow or localised carrier.", "The remaining notes are on the crystal's structure and ground state.", "The gap in r²SCAN is typically 20 to 30% too narrow, by our tests."], "structure": {"origin_choice": 2, "cell": {"a": 10.017}, "sites": [["Zn", "8a", 0.125, 0.125, 0.125], ["Al", "16d", 0.5, 0.5, 0.5], ["S", "32e", 0.2593, 0.2593, 0.2593]], "relaxed_in": "r²SCAN", "starting_structure": "a measured one from the Crystallography Open Database"}, "values": {"host_band_gap_eV": 3.43, "stable_charges": [1, -1], "transition_levels": [{"charges": "+1/-1", "above_valence_band_eV": 0.47, "below_conduction_band_eV": 2.96}], "formation_energy_with_fermi_level_at_valence_band_top_eV": {"+1": 0.76, "-1": 1.7}, "formation_energy_with_fermi_level_in_mid_gap_eV": -0.01, "growth_for_these_energies": {"favours_the_defect": "most", "chemical_potentials_from_elements_at_0_K_eV": {"Li": -2.79, "Zn": -2.21}, "in_equilibrium_with": ["elemental S", "solid Al₂S₃ from the Materials Project", "solid LiAlS₂ from the Materials Project"]}}, "ground_state": {"method": "r²SCAN", "program": "our DFT code", "energy_above_hull_meV_per_atom": 0, "magnetic_order": "none"}, "notes_on_the_results": {"notes": ["Aligned by the mean electrostatic potential, HSE06's valence-band top lies 0.43 eV below r²SCAN's, and its conduction-band bottom 0.08 eV above r²SCAN's, whose gap is 2.92 eV with the supercell's settings. Unless it is said below, a deep level stays put while those edges move, so its depth changes by that edge's shift.", "The level (+1/−1) takes more than one electron at once (negative U), and there the charge 0 lies 0.39 eV higher by a hydrogen-like estimate.", "At a charge of −1, it has 4 S at 2.36 Å, where Zn had 4 S at 2.33 Å. At a charge of +1, it has 4 S at 2.29 to 2.41 Å, where Zn had 4 S at 2.33 Å, and 2 S atoms have moved 0.7 to 0.8 Å off their sites.", "With the Fermi level less than 1.73 eV below the conduction-band bottom its energy is below zero, so it would form until it had pushed the Fermi level back."]}, "run_times": {"this_property": ["Our DFT code, r²SCAN single point (14 atoms, 4×4×4 k-mesh): 5 s on 4 vCPUs (Intel Xeon).", "Our DFT code, HSE06 single point with band energies (14 atoms, 4×4×4 k-mesh, bands at 1 k-point): 45 s on 16 vCPUs (Intel Xeon).", "Our DFT code, r²SCAN single point with band energies (14 atoms, 4×4×4 k-mesh, bands at 4 k-points): 5 s on 4 vCPUs (Intel Xeon).", "Our DFT code, r²SCAN DFPT Γ-point phonons, permittivity and Born charges with their ground state (14 atoms, 4×4×4 k-mesh, further k-points of its own for the field's response): 23 s on 16 vCPUs (Intel Xeon).", "pydefect, finite-size charge corrections, 6 runs: 2 to 3 s each on 4 vCPUs (AMD EPYC), summing to 13 s.", "Its runs, timed or not, include those on the perfect crystal, and any on an element, but not those behind its hull of competing phases."]}}